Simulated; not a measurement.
{"film": "amorphous In–Zn oxide (In:Zn = 1:2)", "defect": "one added H", "series": "Added H atoms in amorphous In–Zn oxide (In:Zn = 1:2), from site to site", "method": "Plane-wave PAW DFT in our DFT code, at the one k-point (¼, ¼, ¼) and at the film's own fixed lattice. r²SCAN found the structures, with the middle of a smooth cutoff at 330 eV in the searches and then at 540 eV. HSE06, DD-PBE0 and HISS are single points at those structures, at 510 eV. DD-PBE0 has 1/ε∞ = 0.249 of exact exchange, by the film's calculated ε∞, and HISS is a double range-separated hybrid. An even number of electrons was relaxed without spin, and then tested for a lower magnetic state in r²SCAN, but in the hybrids only at saddles with a narrow gap. \"HSE06, relaxed\" is no single point, but has each structure converged again in HSE06. At each charge DFT relaxed starting structures about the site, and for a full shell that stayed there a learned potential proposed more. The lowest form at the site was taken, which needn't be the lowest in the cell. Where hops were searched, it then settled, step by step, into any lower minimum that it reaches with its electrons kept, either over less than 0.2 eV or, if that minimum is no hop away, by a way no higher than its lowest hop. Values are for the settled form unless they say otherwise. H was searched throughout one sphere, of radius 3.5 Å about an O, so its forms lie at different places. At +1 it's a hydroxyl. At −1 it was searched as H⁻ on metal, and separately as a hydroxyl beside two electrons that metals trap within 4.2 Å of the H, and a level takes the lower of those in each method unless it says otherwise. That second search mostly began by drawing two metals together as the O between them made way. It had no learned potential, hops or settling, so how fast its form arises is unknown, and charge 0 wasn't started from it. A formation energy has the Fermi level at the conduction edge, counts O from ½O₂ and H from ½H₂ at rest, and has Kumagai and Oba's correction for a charge's images. A level (q/q′) is the Fermi level at which those charges tie. Levels are counted from the same method's conduction edge in the perfect cell, with its atoms at rest, so a negative one is in the gap and a positive one in the band. That edge is at Γ, from a 2×2×2 mesh. Electrons that spread over more than a quarter of the atoms are the band's, and give no value. Atoms' shares and charges, lengths and harmonic wavenumbers are r²SCAN's. A free energy adds the ideal gas and three modes for each atom that comes or goes, and no other change in the film's vibrations or edges. To see whether the glass itself had relaxed, each full shell's form was undone, with any missing O put back in the best of up to 25 holes. A form one hop away wasn't, and may include such a gain. It's the end of one of the lowest few hops, and others may end lower. In, Ga and Zn count as bonded to O within 2.65, 2.35 and 2.5 Å, and to H within 2.45, 2.2 and 2.25. A bond to O is broken or made if it passes that by 0.15 Å on both sides. Coordinates are in Å from the O, the vacant site, the H or the middle of two H.", "film's_making": "The film is modelled by 7 cubic, periodic and stoichiometric cells of 156 atoms, with no surface and no hydrogen of their own. A learned potential cooled each from a melt, at 10 K/ps from 1,900 to 700 K, at no pressure. 1 more of this film's cells was dropped for beginning to crystallise. r²SCAN relaxed the cells to zero pressure, though a cube keeps a shear stress of about 1 GPa, and aged them: it put a vacancy (neutral, and +2) or a proton at each O, or a hydride beside each metal atom, relaxed, undid that and relaxed again, and kept any form that was over 0.04 eV lower with no O–O or metal–metal bond. A wider search can still find lower ones. A sputtered or ALD film isn't made so, and its structure may differ.", "known_errors": "At 34 sites r²SCAN's search was repeated with twice the effort and another seed. Of their 60 forms, 49 kept their energy within 0.05 eV. Seven came out lower, by up to 0.4 eV (about 30% of r²SCAN's gap), and four higher, by up to 0.75. Forms in five compositions were relaxed again in cells eight times as large, in r²SCAN at the lower cutoff and with no new search. Some bare vacancies then gave their electrons to the band, and fell by 0.4 to 1.5 eV (30% of r²SCAN's gap or more), so the small cell can hold forms that a film wouldn't. They were all three neutral ones whose filled level lay within 0.3 eV of the conduction edge, three of 13 from there to 0.7, and seven of nine at +1 within 0.6, but none of 13 deeper forms. With electrons kept at the defect, 39 levels moved by 0.05 eV (root mean square; 4% of that gap), and 81 formation energies by 0.06, but 20 others, in which more than five atoms move over 0.5 Å, by 0.18 (15%). At the same structures, 16 r²SCAN levels differed in VASP by 0.04 eV, and 40 formation energies by 0.07 (root mean squares; 3 and 5% of the gap). From each method's conduction edge, 29 levels lay on average 0.57 eV higher in r²SCAN than in the RPA with G₀W₀'s edge, and 0.40 higher in HSE06 (19 and 14% of G₀W₀'s gap). DD-PBE0's and HISS's differed from the RPA's by 2 and 5% of it (root mean squares), though their gaps are 17% wider. Those tests were made before the hydroxyl was searched at −1. With about twice the starts its energy stayed within 0.05 eV at 17 of 24 sites, fell at six, by up to 0.3 eV (about 25% of r²SCAN's gap), and rose at one, by 0.4. A site then also starts from the whole cell's other minima, which lowered about one in eight, by a median of 0.3 eV and up to 1.2. Others may be missed by as much. In cells eight times as large, 20 forms with two electrons trapped beside one H were relaxed again too. Five of the nine whose filled level lay over r²SCAN's conduction edge or within 0.3 eV of it gave them to the band, but none of 11 deeper ones. With their electrons kept, their levels moved by 0.05 eV (root mean square; 3% of r²SCAN's gap). With the hydroxyl, 13 r²SCAN levels differed in VASP by 0.02 eV (2% of the gap), and 11 lay on average 0.57 eV over the RPA's, HSE06's 0.36 over, DD-PBE0's 0.04 under and HISS's 0.06 over (19, 12, 1 and 2% of G₀W₀'s gap). The correction for images puts its whole charge at the H, which by a model of two point charges lowers its level by about 0.02 eV.", "lab_check": "We found no measured thermodynamic level or formation energy of this defect in an amorphous film, so those and their trends with composition are unchecked. r²SCAN and HSE06 make H a shallow donor in crystalline ZnO, In₂O₃ and β-Ga₂O₃, as H or muonium is observed to be, while DD-PBE0 and HISS put its (+1/−1) level 0.3 eV under β-Ga₂O₃'s conduction edge. In dense amorphous InGaZnO₄ each method makes the lowest H⁺ stabler than the lowest H⁻ up to the conduction edge, in all eight cells, and in HSE06 no neutral atom was stable at any of 58 sites, as measured carriers and muons imply. A hydroxyl beside two trapped electrons, which was searched after that check, is stabler than the cell's lowest H⁺ at the edge in one of them in DD-PBE0 and HISS, and in none in r²SCAN or HSE06. With no bar set, H⁻'s filled level there (at the 50 or so sites where it stood out from the valence band) was on average 27% shallower in HSE06 than a measured state that grows with H but may be OH's, and 3 to 6% deeper in HISS and DD-PBE0. Five of hydrogen's harmonic wavenumbers in crystalline ZnO and In₂O₃ were 5.3% from measured ones in r²SCAN (root mean square, with the stretches' anharmonicity taken out), which just misses our bar of 5%. HSE06's gap of amorphous InGaZnO₄ is 21% under measured ones, and DD-PBE0's and HISS's are 8 to 9% over.", "cell": {"atoms": "In24 Zn48 O84", "side_Å": 12.44, "film's_density_g/cm³": 6.17}, "site": "cell 3, site 97, an O that was chosen at random, apart from its cell's others", "cell's_gap_eV": {"r²SCAN": 0.9, "HSE06": 1.99, "DD-PBE0": 2.67, "HISS": 2.89, "HSE06, relaxed": 2.07}, "calculated_static_permittivity_in_the_correction": 14.1, "charges": [{"charge": "+1", "starting_structures": "56, of which 10 went to another place or bonding", "hydrogen_is": "a hydroxyl", "hydrogen": [{"nearest_O_Å": 1.03, "next_O_Å": 1.5, "between_those_O_Å": 2.53, "nearest_O's_metals": "Zn at 2.01 Å (5 O), In at 2.35 Å (6 O), In at 2.36 Å (5 O)", "Bader_charge_e": 0.62}], "from_the_chosen_site_Å": 3.24, "film's_change": {"furthest_move": "O by 1.30 Å", "move_over_0.5_Å": "4 O, 2 Zn and 2 In", "bonds_broken": "4 In–O and 4 Zn–O", "bonds_made": "2 In–O and 3 Zn–O"}, "atoms_within_3.5_Å_xyz": "H 0.00 0.00 0.00; O 0.95 0.06 -0.39; O -1.40 -0.08 0.54; Zn -1.96 0.94 -1.02; Zn 1.18 -1.69 -1.35; In 1.99 0.12 1.73; In 1.05 1.19 -2.45; O 0.46 1.23 2.62; Zn -2.20 -1.78 0.80; In -1.65 1.50 2.06; O 1.07 -2.94 0.60; O -1.00 1.54 -2.64; O -2.02 2.52 0.23", "H's_wavenumbers_cm⁻¹": [2459, 1252, 1139], "formation_energy_eV": {"r²SCAN": -1.28, "HSE06": -1.18, "DD-PBE0": -0.88, "HISS": -0.96, "HSE06, relaxed": -1.15}, "of_which_the_images'_correction_in_r²SCAN_eV": 0.06}, {"charge": "0", "searched_without": "any start from the hydroxyl beside trapped electrons, which with one electron may be a form too, and the lowest", "starting_structures": "2, of which 1 gave electrons to the conduction band", "hydrogen_is": "H on metal", "hydrogen": [{"nearest_O_Å": 2.316, "its_metals": "Zn at 1.69 Å (4 O), Zn at 1.80 Å (4 O)", "Bader_charge_e": -0.27}], "from_the_chosen_site_Å": 2.44, "film's_change": {"furthest_move": "Zn by 0.23 Å"}, "formation_energy_eV": {"r²SCAN": 1.67, "HSE06": 2.13, "DD-PBE0": 2.14, "HISS": 2.34, "HSE06, relaxed": 2.09}}, {"charge": "−1", "searched_as": "H⁻ on metal", "starting_structures": "45, of which 2 went to another place or bonding and 7 gave electrons to the conduction band", "hydrogen_is": "H on metal", "hydrogen": [{"nearest_O_Å": 2.415, "its_metals": "Zn at 1.65 Å (4 O), Zn at 1.81 Å (4 O)", "Bader_charge_e": -0.44}], "from_the_chosen_site_Å": 2.44, "film's_change": {"furthest_move": "Zn by 0.36 Å"}, "atoms_within_3.5_Å_xyz": "H 0.00 0.00 0.00; Zn 1.08 0.89 0.88; Zn 0.42 -1.65 -0.63; O -0.82 -2.10 0.87; O 1.44 1.90 -1.16; O 1.19 -0.72 -2.29; O -2.52 1.29 0.53; In -2.62 -0.80 0.97; O 1.25 -0.04 2.73; Zn 0.06 -1.53 2.60; O 3.05 0.45 0.82; Zn -2.00 2.08 -1.37; Zn 0.65 1.14 -2.91; O 0.40 2.51 1.96; O 2.14 -2.69 -0.35; O -0.76 -2.79 -1.95", "H's_wavenumbers_cm⁻¹": [1462, 816, 748], "highest_filled_Kohn–Sham_level_with_over_8%_on_H,_where_near_or_over_the_valence_edge_eV": {"r²SCAN": -0.74, "HSE06": -1.71, "DD-PBE0": -2.38, "HISS": -2.51, "HSE06, relaxed": -1.79}, "formation_energy_eV": {"r²SCAN": 0.92, "HSE06": 0.76, "DD-PBE0": 0.45, "HISS": 0.33, "HSE06, relaxed": 0.72}, "of_which_the_images'_correction_in_r²SCAN_eV": 0.11, "to_add_for_a_free_energy_eV": {"for its H, against 0.05 bar of H₂": {"100 °C": 0.3}}}, {"charge": "−1", "searched_as": "a hydroxyl beside two trapped electrons", "starting_structures": "93, of which 54 gave electrons to the conduction band, 9 trapped their charge elsewhere in the film and 1 went to another place or bonding", "hydrogen_is": "a hydroxyl", "hydrogen": [{"nearest_O_Å": 0.962, "next_O_Å": 2.61, "between_those_O_Å": 2.99, "nearest_O's_metals": "Zn at 1.93 Å (4 O), Zn at 2.00 Å (5 O)", "Bader_charge_e": 0.54}], "trapped_electrons": {"of_the_highest_filled_level": "In with 3 O has 17% (and gains 0.67 e), In with 4 O has 11% (and gains 0.44 e)", "closest_of_those_metals": "In–In at 2.66 Å, against 3.07 in the perfect film"}, "from_the_chosen_site_Å": 3.14, "film's_change": {"furthest_move": "O by 2.35 Å", "move_over_0.5_Å": "5 O, 3 Zn and 1 In", "bonds_broken": "4 In–O and 4 Zn–O", "bonds_made": "2 In–O and 4 Zn–O"}, "atoms_within_3.5_Å_xyz": "H 0.00 0.00 0.00; O -0.76 0.56 -0.16; Zn -0.20 1.82 -1.51; Zn -2.14 -0.33 -1.30; O -0.34 -2.04 -1.59; O 1.62 0.98 -1.89; In 0.77 -2.80 0.23; O 1.40 -1.80 1.93; Zn -2.28 -0.70 1.85; O -0.81 0.24 2.92; In 1.44 -1.11 -2.47; In 1.26 0.08 2.88; O 0.95 2.58 1.58; O -2.74 -1.62 0.16; Zn 2.41 2.06 0.51; O 2.85 0.44 1.48; O 2.38 -2.16 -0.88", "H's_wavenumbers_cm⁻¹": [3787, 737, 576], "trapped_electrons'_Kohn–Sham_level_eV": {"r²SCAN": -0.26, "HSE06": -0.92, "DD-PBE0": -1.57, "HISS": -1.51, "HSE06, relaxed": -0.99}, "formation_energy_eV": {"r²SCAN": 0.26, "HSE06": -0.11, "DD-PBE0": -0.42, "HISS": -0.62, "HSE06, relaxed": -0.16}, "of_which_the_images'_correction_in_r²SCAN_eV": 0.11, "relaxed_at_+1,_in_r²SCAN_at_the_lower_cutoff": {"over_the_form_given_at_+1_eV": 0.99, "film's_furthest_atom_from_its_first_place_Å": 2.38}}], "level_(+1/−1)_from_the_conduction_edge_eV": {"r²SCAN": 0.77, "HSE06": 0.53, "DD-PBE0": 0.23, "HISS": 0.17, "HSE06, relaxed": 0.5}, "that_level_with_each_form_at_−1_eV": {"searched as H⁻ on metal": {"r²SCAN": 1.1, "HSE06": 0.97, "DD-PBE0": 0.67, "HISS": 0.65, "HSE06, relaxed": 0.94}, "searched as a hydroxyl beside two trapped electrons": {"r²SCAN": 0.77, "HSE06": 0.53, "DD-PBE0": 0.23, "HISS": 0.17, "HSE06, relaxed": 0.5}}, "stable_charge_at_the_conduction_edge,_before_any_hop": {"r²SCAN": "+1", "HSE06": "+1", "DD-PBE0": "+1", "HISS": "+1", "HSE06, relaxed": "+1"}, "those_methods_agree_on_it": true, "notes": ["At charge +1, the film doesn't go back once the defect is undone, but in r²SCAN stays 0.34 eV over where it began.", "At charge 0, the program warns of unconfirmed_state in HSE06, DD-PBE0, HISS and relaxed HSE06.", "In the second form at −1, in r²SCAN, the highest filled level lies over the conduction edge or within 0.3 eV of it, so in a larger cell the band may take its electrons.", "In the second form at −1, the film doesn't go back once the defect is undone, but in r²SCAN stays 0.57 eV over where it began."], "note_on_the_runs": "A run of rough relaxations has up to four, with the time of all and the steps of the longest.", "run_times": ["rough r²SCAN relaxations of a search, in our DFT code, 30 runs (156 to 157 atoms): 36 to 398 s each on 8 vCPUs (AMD EPYC).", "relaxations with a learned potential, and not DFT, 2 runs (157 atoms): 5 s each on one shared H100.", "rough r²SCAN relaxations of a search, in our DFT code, 30 runs (156 to 157 atoms): 65 to 2,466 s each on 4 vCPUs (AMD EPYC, AMD EPYC 9755, Intel Xeon).", "r²SCAN relaxation and single point, in our DFT code, 7 runs (156 to 157 atoms): 125 to 761 s each on 8 vCPUs (AMD EPYC, Intel Xeon).", "single points in HSE06, DD-PBE0, HISS, with the search for lower states, in our DFT code, 3 runs (157 atoms): 36 to 52 s each on one H100.", "HSE06 relaxation and single point, in our DFT code, 3 runs (157 atoms): 22 to 69 s each on one H100.", "r²SCAN force constants by finite differences, in our DFT code, 3 runs (157 atoms): 182 to 464 s each on 8 vCPUs (AMD EPYC, Intel Xeon).", "single points in HSE06, DD-PBE0, HISS, with the search for lower states, in our DFT code (157 atoms): 6,267 s on 16 vCPUs (AMD EPYC).", "HSE06 relaxation and single point, in our DFT code (157 atoms): 314 s on 16 vCPUs (AMD EPYC).", "the molecule H₂ in each method, in our DFT code (2 atoms): 80 s on one H200.", "single points in HSE06, DD-PBE0, HISS, with the search for lower states, in our DFT code (156 atoms): 35 s on one H200.", "HSE06 relaxation and single point, in our DFT code (156 atoms): 18 s on one H200.", "single points in r²SCAN, HSE06, DD-PBE0, HISS, with the search for lower states, in our DFT code (156 atoms): 93 s on one H200.", "single points in HSE06, with the search for lower states, in our DFT code (156 atoms): 37 s on one H200."]}